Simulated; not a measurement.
{"property": "XPS core-level shifts at a defect", "host": "quartz-type GeO₂", "formula": "GeO2", "space_group": "P3_121", "defect": "Al on a site of Ge next to a vacancy of O", "symbol": "Al_Ge–v_O(+1)", "charge": 1, "series": ["Core-level shifts of Al in quartz-type GeO₂", "Core-level shifts of the host's atoms around a guest on a site of Ge next to a vacancy of O in quartz-type GeO₂"], "method": "Every value is calculated by DFT, and not measured, in the plane-wave PAW program VASP 6.6.1. The cell has 126 sites, on a lattice from r²SCAN in our DFT code, with one mean-value k-point, a cutoff of 410 eV, a finer grid for the density than usual and the PAW files Al_GW, Ge_d_GW and O. The start is the lowest state of this charge in an earlier search of many sites, shapes and spins, in r²SCAN and HSE06. Its relaxation is in the meta-GGA r²SCAN, as a closed shell. That state's bonds, charges and core levels are used to choose at most three atoms, within 5.5 Å of the defect. On that structure, r²SCAN, the screened hybrid HSE06 and the GGA PBEsol give each one's binding energy as the difference of two total energies (ΔSCF), without and with a whole core hole. Its electron leaves the cell, the valence electrons relax, and the atoms and the other core electrons are held. The hole has no spin, and there is no spin–orbit coupling. Such an energy holds a constant of the PAW file, so only its shift is given, from a reference in the same supercell. Our own code aligns each cell with the perfect one by its far atoms' core levels, and takes out the potential of a charged defect's images, as Kumagai and Oba's point charges (Phys. Rev. B 89, 195205) in the crystal's calculated static permittivity. Bader charges are from critic2, with the smooth valence density summed in the whole density's basins, so they can differ from all-electron ones. The warm-ups start from neutral atoms' density, which in a charged cell draws a harmless warning from VASP's mixer (BRMIX).", "definitions": "A positive shift is to a higher binding energy. It's that between two peaks of one sample, with one Fermi level, in the limit of few defects. A defect that moves the Fermi level also moves all the peaks together, which isn't counted. A charged defect's own potential is counted, with no screening by free carriers or by a nearby defect of the other sign. The initial-state part is from the Kohn–Sham core level in the ground state, and the screening part is the rest, which is negative where the electrons screen the hole better than at the reference. The final state is the one that an SCF with a closed shell reached, and there are no satellites, widths or intensities. Few atoms lie beside a dilute defect, so a shift doesn't show that its peak could be seen. A small v is a vacancy.", "lab_check": "This method missed its lab check, whose mark was a mean miss of 25%. On 36 shifts of a host's atom with one or two known bonds changed, r²SCAN's mean miss was 0.63 eV, or 56% of the measured shifts' mean size (59% in HSE06 and 52% in PBEsol). Of the 34 that were measured at 0.3 eV or more, it gave 33 the right sign and 1 almost no shift, but it gave the smaller shift of Si–H in silicon the wrong sign. All are lines of O, C, Si, Ge or As, so no metal's line was checked, and none was measured at a lone defect in a bulk crystal. They are of the same bond at a surface, at an interface or in a film, where its strain, screening and charge differ. Our shift was too large in 13 of the 14 where our defect was charged (mostly O–H), and too small in 15 of the 22 where it was neutral. On 6 shifts between two forms of a guest, mostly in heavily doped or implanted samples, r²SCAN's mean miss was 2.55 eV (89%), with every sign right. Most of that miss is from two shifts in SiO₂ between forms of opposite charge, which it made about 2.5 times too large.", "known_error": "In our tests in r²SCAN, a cell about twice as large moved 35 shifts at 16 charged defects by a mean 0.02 eV (1.5% of their mean size) and at most 0.08, and 12 shifts at 6 neutral ones by a mean 0.04 eV (6%) and at most 0.15, at a deep defect in silicon. A cutoff of 600 eV with harder PAW files for the light elements moved 20 shifts by a mean 0.01 eV (0.7%). Like atoms' core levels in the perfect cells differ by up to 0.04 eV, and mostly by under 0.01, so a shift of under 0.1 eV means little. Searching 61 defects again, with three times the random moves, found a lower state at 7 of their 183 stable charges (4%).", "notes": ["In our tests on a few gas molecules, the frozen core of this PAW file for Al put two Al 2p shifts a mean 0.15 eV (12%) off all-electron ΔSCF's in PySCF."], "lines": [{"line": "Al 2p", "atom": "Al2", "which": "the defect's own Al", "neighbours_in_r²SCAN": "4 O at 1.70 to 1.97 Å", "Bader_charge_in_r²SCAN_e": 2.5, "against": "the line of Al_Ge(-1) in the same crystal", "shift_eV": {"r²SCAN": 1.81, "HSE06": 1.85, "PBEsol": 1.76}, "agreement_between_methods": "The three methods agree on the sign. They span 0.09 eV, or 5% of their mean size.", "parts_in_r²SCAN_eV": {"initial_state": 1.79, "screening": 0.02}, "alignment_and_images_included_in_r²SCAN_eV": 0.98, "reference_sites_in_r²SCAN": [{"neighbours": "4 O at 1.75 Å", "Bader_charge_e": 2.5}]}, {"line": "O 1s", "atom": "O3", "which": "the O whose bonds the defect changes most, or one of several such, which is on or near a site of its own, 1.7 Å from the nearest part of the defect", "neighbours_in_r²SCAN": "1 Al at 1.70 Å and 1 Ge at 1.71 Å", "Bader_charge_in_r²SCAN_e": -1.43, "against": "the line of O in the perfect crystal", "shift_eV": {"r²SCAN": -0.4, "HSE06": -0.45, "PBEsol": -0.39}, "agreement_between_methods": "The three methods agree on the sign. They span 0.06 eV, or 15% of their mean size.", "parts_in_r²SCAN_eV": {"initial_state": -0.68, "screening": 0.28}, "alignment_and_images_included_in_r²SCAN_eV": 0.41, "reference_sites_in_r²SCAN": [{"neighbours": "2 Ge at 1.75 to 1.76 Å", "Bader_charge_e": -1.26}]}, {"line": "O 1s", "atom": "O10", "which": "of the O at and around the defect, the one with the largest initial-state shift, which is on or near a site of its own, 2.0 Å from the nearest part of the defect", "neighbours_in_r²SCAN": "3 Ge at 1.85 to 2.01 Å", "Bader_charge_in_r²SCAN_e": -1.27, "against": "the line of O in the perfect crystal", "shift_eV": {"r²SCAN": 1.65, "HSE06": 1.7, "PBEsol": 1.59}, "agreement_between_methods": "The three methods agree on the sign. They span 0.11 eV, or 7% of their mean size.", "parts_in_r²SCAN_eV": {"initial_state": 2.01, "screening": -0.36}, "alignment_and_images_included_in_r²SCAN_eV": 0.39, "reference_sites_in_r²SCAN": [{"neighbours": "2 Ge at 1.75 to 1.76 Å", "Bader_charge_e": -1.26}]}], "structure_in_r²SCAN": {"shape": "One Ge lies between the sites, with 4 O at 1.72 to 2.01 Å. One Al lies between the sites, with 4 O at 1.70 to 1.97 Å. A 4-fold site of Ge is empty, 1.21 Å from the Ge and 4.41 Å from the Al. A 2-fold site of O is empty, 2.95 Å from the Ge and 3.01 Å from the Al. A 4-fold site of Ge is empty, 4.24 Å from the Ge and 1.28 Å from the Al. Those two atoms are 5.45 Å apart.", "largest_force_eV_per_Å": 0.03, "triplet_above_the_closed_shell_at_this_structure_and_k_point_eV": 4.17, "nearest_and_most_shifted_atoms": {"columns": "atom, x, y and z (Å from the defect's middle), Bader charge (e), and initial-state shift (eV; Al 2p, Ge 2p and O 1s) from its own site in the perfect crystal, or for one of the defect's own atoms from its reference", "rows": ["Ge1 -2.429 -0.026 -1.227 +2.45 +1.49", "Al2 2.074 0.568 1.784 +2.50 +1.79", "O3 3.081 0.592 0.412 -1.43 -0.68", "O4 0.894 1.813 1.708 -1.40 -0.71", "O5 1.332 -0.886 2.321 -1.41 -0.69", "O6 -1.788 1.012 -2.441 -1.26 +0.90", "O7 -2.054 -1.691 -1.560 -1.21 +0.88", "O8 -2.081 0.478 0.421 -1.18 +1.12", "O9 3.466 0.796 3.158 -1.37 +1.60", "O10 -4.312 -0.177 -0.541 -1.27 +2.01", "O11 -3.896 -0.808 -3.333 -1.28 +0.87", "Ge12 -3.671 0.301 1.173 +2.47 +1.18", "Ge13 -2.965 -2.277 -2.973 +2.50 +0.69", "O14 1.048 -0.860 -3.279 -1.26 +0.35", "Ge15 2.201 -2.291 2.786 +2.51 +0.03", "Ge16 -0.351 2.147 2.845 +2.51 +0.03", "Ge17 -6.094 -0.201 -1.043 +2.50 +0.99", "O18 -3.971 -0.963 2.308 -1.23 +0.96"]}, "references": {"Al_Ge(-1)": "One Al lies on a 4-fold site of Ge, with 4 O at 1.75 Å."}, "primitive_cell_Å": ["4.9873 0.0000 0.0000", "-2.4936 4.3191 0.0000", "0.0000 0.0000 5.6746"], "supercell_matrix": [[0, 1, -2], [2, -1, 0], [-3, -2, 0]], "nearest_image_Å": 12.4}, "run_times": ["r²SCAN relaxation in VASP, with core levels and a triplet's single point, 2 runs (125 to 126 atoms): 1,452 to 1,765 s each on 16 vCPUs (AMD EPYC).", "r²SCAN relaxation of the perfect cell in VASP, with core levels (126 atoms): 855 s on 16 vCPUs (AMD EPYC).", "r²SCAN single point in VASP, and its Bader charges in critic2, 3 runs (125 to 126 atoms): 282 to 512 s each on 16 vCPUs (AMD EPYC).", "r²SCAN single points without a core hole and with each, in VASP, from a semilocal warm-up, 3 runs (125 to 126 atoms): 526 to 782 s each on 16 vCPUs (AMD EPYC, Intel Xeon).", "HSE06 single point without a core hole, in VASP, from a semilocal warm-up, 3 runs (125 to 126 atoms): 1,227 to 1,550 s each on 16 vCPUs (AMD EPYC, Intel Xeon).", "HSE06 single point with a core hole, in VASP, from a semilocal warm-up, 5 runs (125 to 126 atoms): 1,053 to 1,567 s each on 16 vCPUs (AMD EPYC, Intel Xeon).", "PBEsol single points without a core hole and with each, in VASP, from a semilocal warm-up, 3 runs (125 to 126 atoms): 282 to 947 s each on 16 vCPUs (AMD EPYC).", "PBEsol single point without a core hole, in VASP, from a semilocal warm-up (126 atoms): 123 s on 16 vCPUs (AMD EPYC)."]}